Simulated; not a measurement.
{"formula": "CsMgBr3", "space_group": "P6_3/mmc", "property": "refractive index and optical absorption", "method": {"name": "r²SCAN+rVV10 by independent particles, moved to HSE06's gap, without excitons, local fields, phonons or spin–orbit coupling", "program": "dft", "known_error": "In our tests on 54 crystals with direct gaps over 1.2 eV, it missed the refractive index measured below the gap by 3% on average, while Abbe numbers were about a quarter too high, and absorption near the edge was often only half the measured."}, "notes": ["The onsets rest on HSE06's gap, which is too narrow in such halides, and leave out excitons, which lower a real edge and so take back part of that error. In our tests on five, that gap lay from 1.5 eV under the measured edge of absorption to 0.3 above it.", "The remaining notes are on the crystal's structure and ground state.", "The gap of a halide in r²SCAN+rVV10 is typically 25 to 35% too narrow, by our tests."], "caution": "The crystal's structure or ground state is in some doubt; see the notes after the results.", "structure": {"cell": {"a": 7.551, "c": 6.447}, "sites": [["Cs", "2c", "1/3", "2/3", 0.25], ["Mg", "2a", 0, 0, 0], ["Br", "6h", 0.8379, 0.6758, 0.25]], "relaxed_in": "r²SCAN+rVV10", "starting_structure": "a calculated one from the Materials Project"}, "values": {"refractive_index_at_long_wavelengths": 1.78, "electronic_permittivity": 3.16, "refractive_index_at_589_nm": 1.81, "birefringence_at_long_wavelengths": 0.003, "birefringence_at_589_nm": 0.002, "abbe_number": 38, "onset_of_direct_absorption_at_1_per_μm_eV": 5.75, "onset_above_band_gap_eV": 0.28, "onset_of_direct_absorption_at_10_per_μm_eV": 6.52, "direct_absorption_at_589_nm_per_μm": 0, "efficiency_of_an_ideal_solar_cell_0.5_μm_thick_by_direct_absorption_percent": 0.0}, "ground_state": {"method": "r²SCAN+rVV10", "program": "dft", "energy_above_hull_meV_per_atom": 0, "magnetic_order": "none"}, "notes_on_the_results": {"notes": ["Every transition is moved up by 0.50 eV, which makes the least direct gap 5.47 eV, as in HSE06. That is also its band gap.", "The transition across r²SCAN+rVV10's least direct gap, at Γ, is forbidden or nearly so: its Kane energy 2|p|²/m is under 0.01 eV. The first transition at that point whose mean Kane energy is 1 eV or more lies 0.26 eV higher.", "Some polarisation reaches 1 per μm at 5.73 eV, and at 5.93 eV all of them do, a spread of 0.19 eV. By axis, it is first reached at 5.73 eV across c and 5.93 eV along c.", "Up to 12 eV, the mean ε₂, smoothed, has peaks of 6.0 at 8.7 eV and 4.8 at 10.0 eV.", "The remaining notes are on the crystal's structure and ground state.", "Learned potentials relaxed some other structures of this formula and put them higher, and DFT didn't calculate them, so one may still be lower."]}, "run_times": {"this_property": ["HSE06 single point with band energies (10 atoms, 3×3×3 k-mesh, bands at 4 k-points): 17 s on 16 vCPUs (AMD EPYC).", "r²SCAN+rVV10 single point with independent-particle optics, 2 runs (10 atoms, 80 k-points): 16 s (1 k-point for the optics, 31 empty bands) and 2.1 min (56 empty bands) on 4 vCPUs (AMD EPYC).", "Together these used 14 vCPU-minutes."]}}